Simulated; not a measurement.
{"formula": "Bi7Ta3O18", "space_group": "C2/m", "property": "electronic permittivity and Born charges", "method": {"name": "HSE06 perturbation theory, with the ions held, on the structure from r²SCAN", "program": "dft", "known_error": "In our tests of HSE06 on 19 crystals without moments, the electronic permittivity was typically 2% from the measured one, and at worst 35% too low."}, "notes": ["Those differ slightly, which adds to the error of any difference between the runs, and can by itself fail a check.", "The indices and the reflectance, at normal incidence, hold well below the gap and above the vibrations, and the polarisability is by Clausius and Mossotti's relation. A single permittivity is a mean over directions, and the single index and the reflectance follow from the mean electronic permittivity. The principal indices are listed lowest first, and the birefringence is their spread.", "Tensors have x along a and y in the plane of a and b, and a Born tensor is that of the atom at its site's listed position, with a row for each direction of the field. An element's sites are numbered in the structure's order.", "The structure's stability wasn't tested in HSE06.", "The values leave out spin–orbit coupling.", "The remaining notes are on the crystal's structure and ground state.", "With spin–orbit coupling a gap in r²SCAN is usually too narrow, so it needn't be nearer the real one than the gap without."], "caution": "Some of these results are doubtful; see the notes after them.", "values": {"electronic_permittivity": 5.37, "refractive_index": 2.32, "principal_refractive_indices": [2.25, 2.348, 2.355], "birefringence": 0.106, "reflectance_below_the_gap": 0.158, "electronic_polarisability_Å3_per_formula_unit": 57.8, "electronic_permittivity_tensor": [[5.15, 0, 0.19], [0, 5.51, 0], [0.19, 0, 5.46]], "born_charges_e": [{"site": "Bi1", "mean": 4.57, "tensor": [[3.59, 0, 0.23], [0, 4.9, 0], [0.45, 0, 5.23]]}, {"site": "Bi2", "mean": 4.55, "tensor": [[3.78, 0, 0.31], [0, 4.77, 0], [0.16, 0, 5.11]]}, {"site": "Bi3", "mean": 4.77, "tensor": [[4.84, 0, 0.3], [0, 4.93, 0], [0.31, 0, 4.54]]}, {"site": "Bi4", "mean": 4.87, "tensor": [[4.18, 0, -0.23], [0, 5.1, 0], [-0.02, 0, 5.33]]}, {"site": "Bi5", "mean": 4.11, "tensor": [[3.17, 0, 0.48], [0, 4.91, 0], [0.37, 0, 4.25]]}, {"site": "Bi6", "mean": 4.43, "tensor": [[3.84, 0.13, 0.39], [0.11, 5.17, 0.19], [0.64, 0.29, 4.27]]}, {"site": "Ta1", "mean": 7.82, "tensor": [[7.33, -0.09, 0.02], [-0.24, 7.89, -0.15], [0.28, -0.38, 8.24]]}, {"site": "Ta2", "mean": 7.67, "tensor": [[7.85, 0.3, 0.56], [-0.47, 7.9, 0.41], [-0.06, 0.32, 7.27]]}, {"site": "O1", "mean": -3.34, "tensor": [[-6.55, 0, -2.24], [0, -1.42, 0], [-1.75, 0, -2.05]]}, {"site": "O2", "mean": -3.37, "tensor": [[-1.92, 0, -0.06], [0, -5.76, 0], [-0.06, 0, -2.44]]}, {"site": "O3", "mean": -2.8, "tensor": [[-2.94, 0, -0.07], [0, -2.81, 0], [-0.63, 0, -2.64]]}, {"site": "O4", "mean": -2.9, "tensor": [[-2.47, 0, -0.27], [0, -3.1, 0], [0.37, 0, -3.14]]}, {"site": "O5", "mean": -3.32, "tensor": [[-1.97, 0, -0.25], [0, -5.9, 0], [-0.39, 0, -2.1]]}, {"site": "O6", "mean": -3.0, "tensor": [[-3.52, 0, 0.3], [0, -2.68, 0], [-0.11, 0, -2.81]]}, {"site": "O7", "mean": -2.62, "tensor": [[-3.2, 0, 0.63], [0, -1.9, 0], [0.87, 0, -2.76]]}, {"site": "O8", "mean": -3.24, "tensor": [[-1.53, 0, -0.01], [0, -6.25, 0], [0.17, 0, -1.93]]}, {"site": "O9", "mean": -3.02, "tensor": [[-1.33, -0.05, -0.07], [-0.11, -2.76, 1.0], [0.55, 0.88, -4.97]]}, {"site": "O10", "mean": -2.97, "tensor": [[-2.43, -0.01, 0.27], [0.2, -2.88, 0.72], [-0.27, 0.63, -3.61]]}, {"site": "O11", "mean": -2.95, "tensor": [[-3.61, -0.49, -0.25], [-0.49, -2.53, -0.44], [-0.16, -0.37, -2.7]]}, {"site": "O12", "mean": -3.04, "tensor": [[-4.01, -0.62, -0.84], [-0.94, -3.23, -0.29], [-1.2, -0.37, -1.89]]}, {"site": "O13", "mean": -3.17, "tensor": [[-1.7, 0.1, 0.36], [-0.04, -3.01, 1.12], [0.49, 0.77, -4.79]]}]}, "structure": {"cell": {"a": 32.29, "b": 7.612, "c": 6.66, "beta": 93.68}, "sites": [["Bi", "4i", 0.0514, 0, 0.1481], ["Bi", "4i", 0.1467, 0, 0.8189], ["Bi", "4i", 0.2482, 0, 0.5236], ["Bi", "4i", 0.3387, 0, 0.1873], ["Bi", "4i", 0.4441, 0, 0.9041], ["Bi", "8j", 0.1454, 0.2476, 0.3386], ["Ta", "4e", 0.25, 0.25, 0], ["Ta", "8j", 0.0563, 0.2498, 0.6154], ["O", "4h", 0, 0.2228, 0.5], ["O", "4i", 0.0686, 0, 0.5549], ["O", "4i", 0.1159, 0, 0.1639], ["O", "4i", 0.1689, 0, 0.5078], ["O", "4i", 0.2652, 0, 0.9594], ["O", "4i", 0.3169, 0, 0.5115], ["O", "4i", 0.3811, 0, 0.9289], ["O", "4i", 0.4516, 0, 0.3316], ["O", "8j", 0.0515, 0.1981, 0.8923], ["O", "8j", 0.0719, 0.2887, 0.3142], ["O", "8j", 0.1191, 0.2904, 0.642], ["O", "8j", 0.1902, 0.2038, 0.921], ["O", "8j", 0.2396, 0.2012, 0.2851]], "relaxed_in": "r²SCAN", "starting_structure": "a calculated one from the Materials Project"}, "ground_state": {"method": "r²SCAN", "program": "dft", "energy_above_hull_meV_per_atom": 4, "magnetic_order": "none"}, "notes_on_the_results": {"notes": ["The field's k-mesh was a little too coarse. So HSE06's response is corrected by two thirds of the change that r²SCAN shows from that mesh to a converged one, since HSE06's electronic permittivity changed by about that share in our tests. Uncorrected, the mean electronic permittivity is 5.34.", "The remaining notes are on the crystal's structure and ground state.", "The ground state's band edges weren't searched for again with spin–orbit coupling, so its gap with that may be too wide.", "Without spin–orbit coupling, a wide gap in r²SCAN of an oxide of Bi is typically within about 10% of the measured edge of absorption."]}, "run_times": {"this_property": ["HSE06 single point (56 atoms, 9 k-points): 70 s on 16 vCPUs (AMD EPYC).", "HSE06 DFPT permittivity and Born charges with their ground state (56 atoms, 9 k-points): 48 min on 32 vCPUs (AMD EPYC).", "r²SCAN DFPT permittivity and Born charges with their ground state (56 atoms, 9 k-points): 7.2 min on 16 vCPUs (AMD EPYC).", "r²SCAN DFPT permittivity and Born charges with their ground state (56 atoms, 25 k-points, further k-points of its own for the field's response): 2.4 min on 16 vCPUs (AMD EPYC).", "Together these used 29 vCPU-hours."]}}